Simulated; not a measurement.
{"formula": "GeVSe3", "space_group": "P-1", "property": "magnetic ordering temperature, exchange couplings and magnons", "method": {"name": "r²SCAN+rVV10 fit to collinear orders' energies, with a classical Monte Carlo", "program": "The DFT code and UppASD 6.0.2", "known_error": "On insulators in our tests, it came within a quarter of the measured ordering temperature for 8 of 17, and was mostly too high."}, "notes": ["These values belong to the calculated collinear order, which may well not be the real one, and another order would have others.", "The couplings are from the energies of collinear orders, with the relaxed crystal held. 25 runs were made, in cells of up to 20 atoms. The k-meshes have 40 to 80 points.", "The model leaves out anisotropy, which can hold a collinear order against a small gain.", "The Curie–Weiss temperature is much rougher than an ordering temperature, and can have the wrong sign where couplings compete.", "A coupling's neighbours are the number of such pairs that an atom of its first site has, on average.", "With the same couplings, quantum spins S would have mean-field and Curie–Weiss temperatures (S + 1)/S times as large as these classical ones.", "The remaining notes are on the crystal's structure and ground state.", "The crystal's structure is within 0.1 Å of space group R-3.", "Without a U, the gap in r²SCAN+rVV10 of a compound with moments on an open d shell can be several times too narrow.", "r²SCAN+rVV10 can choose the wrong magnetic order, or give one to a crystal that really has none."], "caution": "Some of these results are doubtful; see the notes after them.", "values": {"neel_temperature_K": null, "mean_field_temperature_K": null, "curie_weiss_temperature_K": -98, "model_keeps_the_order": false, "magnon_bandwidth_meV": null, "mean_spins_with_what_they_induce_μB": {"V": 2.0}, "chief_couplings": [{"pair": "V–V", "distance_Å": 3.68, "neighbours": 1, "spins": "opposed", "J_meV": -1.97}, {"pair": "V–V", "distance_Å": 3.68, "neighbours": 1, "spins": "parallel", "J_meV": -0.9}, {"pair": "V–V", "distance_Å": 3.68, "neighbours": 1, "spins": "parallel", "J_meV": -0.86}, {"pair": "V–V", "distance_Å": 6.38, "neighbours": 2, "spins": "opposed", "J_meV": -2.32}, {"pair": "V–V", "distance_Å": 6.38, "neighbours": 4, "spins": "half opposed", "J_meV": -2.28}, {"pair": "V–V", "distance_Å": 7.36, "neighbours": 1, "spins": "opposed", "J_meV": -7.9}]}, "structure": {"cell": {"a": 6.375, "b": 6.377, "c": 7.408, "alpha": 64.6, "beta": 64.39, "gamma": 60.05}, "sites": [["Ge", "2i", 0.061, 0.0609, 0.3174], ["V", "2i", 0.3339, 0.3341, 0.4981], ["Se", "2i", 0.0829, 0.4494, 0.2478], ["Se", "2i", 0.2799, 0.9172, 0.7521], ["Se", "2i", 0.4491, 0.721, 0.2472]], "relaxed_in": "r²SCAN+rVV10", "starting_structure": "a calculated one from the Alexandria database"}, "ground_state": {"method": "r²SCAN+rVV10", "program": "dft", "energy_above_hull_meV_per_atom": 23, "magnetic_order": "antiferromagnetic"}, "notes_on_the_results": {"notes": ["They are fitted to E = −Σ J e·e over pairs of unit vectors, so a positive J favours parallel spins. There are 14 couplings, out to 7.4 Å, which take in those of longer bonds. Of the couplings, 7 are too small to tell from none, and taken as none. The fit has no separate term for 2 bonds within that reach, the shortest at 7.36 Å, so their couplings are either missing or taken in by others. The fit misses the energies by 0.31 meV per spin, where those energies span 19 meV per spin. So large a misfit could hide weak couplings that matter, so the results are rough.", "All of one atom's couplings add up to: V +12.8 meV. In such a sum each counts as positive where it favours this order. In the model, parallel spins lie 19 meV per spin above this order, with the structure held.", "Cooled in UppASD, the model ends in a spiral or canted state, 1.6 meV per spin below this order. That gain is 19.9% of the cooled state's energy. In that state the V–V pairs at 6.38 Å that are parallel in this order have a mean cosine of −0.71, and the V–V pairs at 6.38 Å that are opposed in this order have a mean cosine of −0.38.", "In a classical Monte Carlo (UppASD) the cooled state orders at 22 K, against 61 K in mean field. Since that state isn't the collinear order that was calculated, neither of its temperatures is given as a value. In one direction its order has next to no stiffness, since its layers or chains are hardly coupled or since couplings cancel, and a lone layer or chain of such spins never quite orders. So the Monte Carlo's figure is only an estimate: the temperature at which the order spreads across the finite sample that was simulated, or across one of its layers. Whether and where the real crystal orders would depend on its anisotropy and on quantum fluctuations, which are left out."]}, "run_times": {"this_property": ["r²SCAN+rVV10 single point, 25 runs (spin-polarised): from 10 s to 84 s (both of those: 20 atoms, 40 k-points) on 16 vCPUs, summing to 12 min.", "UppASD, classical Heisenberg Monte Carlo temperature scan with the model's ground state (4 spins and 20 couplings per cell, supercells of some thousands of spins): 2.3 min on 16 vCPUs (AMD EPYC).", "Together these used 3.8 vCPU-hours."]}}